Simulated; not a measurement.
{"formula": "BaInCrF6", "space_group": "P3m1", "property": "band gap", "method": {"name": "HSE06, without phonons or spin–orbit coupling", "program": "dft", "known_error": "In our tests on 44 magnetic insulators of 3d metals, HSE06 missed the measured gap, mostly an edge of absorption, by 0.7 eV on average, and was usually too wide."}, "notes": ["The least direct gap is taken within one spin.", "Excitations within a partly filled d shell can absorb light far below this gap.", "HSE06 with spin–orbit coupling isn't set up here for magnets.", "Spin–orbit coupling, which is left out, may change this gap.", "The remaining notes are on the crystal's structure and ground state.", "r²SCAN+U can choose the wrong magnetic order, or give one to a crystal that really has none."], "caution": "The crystal's structure or ground state is in some doubt; see the notes after the results.", "values": {"band_gap_eV": 4.01, "gap_type": "indirect", "valence_top_at": "H", "conduction_bottom_at": "L", "least_direct_gap_eV": 4.1, "least_direct_gap_at": "L", "band_gap_with_spin_orbit_eV": null, "sizes_of_the_largest_moments_within_atomic_spheres_μB": {"Cr": 2.42}}, "structure": {"cell": {"a": 5.759, "c": 4.664}, "sites": [["Ba", "1a", 0, 0, 0], ["In", "1b", "1/3", "2/3", 0.4642], ["Cr", "1c", "2/3", "1/3", 0.6825], ["F", "3d", 0.5083, 0.4917, 0.9132], ["F", "3d", 0.8323, 0.1677, 0.4713]], "relaxed_in": "r²SCAN+U (U = 1 eV on Cr)", "starting_structure": "a calculated one from the Alexandria database"}, "ground_state": {"method": "r²SCAN+U", "program": "dft", "energy_above_hull_meV_per_atom": 44, "band_gap_eV": 3.03, "magnetic_order": "ferromagnetic", "kind_of_order_is_decided_in_this_method": false}, "notes_on_the_results": {"notes": ["Both edges belong to the majority spin.", "The remaining notes are on the crystal's structure and ground state.", "The magnetic order is undecided, since the lowest states are too close to rank with confidence.", "The gap depends on the order: in r²SCAN+U and on the same k-points, another state, with opposed spins and no net moment, has a gap that is 0.14 eV wider."]}, "run_times": {"this_property": ["HSE06 single point (9 atoms, 48 k-points, spin-polarised): 15 s on 16 vCPUs (AMD EPYC)."]}}